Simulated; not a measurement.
{"formula": "Na4SeS", "space_group": "P4/mmm", "property": "relaxed structure and formation energy", "method": {"name": "r²SCAN", "program": "dft", "known_error": "On compounds other than oxides and halides in our tests, it missed measured formation enthalpies by 0.06 eV per atom and volumes by 1.6% on average. Its competing phases and elements may have used any of our builds. Put on one zero, their energies agreed within 0.13 meV per atom in nine of ten, but about one magnetic run in fifty ended in another state."}, "notes": ["A learned potential took the relaxation's first steps, and DFT finished it. No distortion of lower symmetry was looked for, except any that an order of spins or orbitals brings, so the crystal may be unstable against one.", "The hull is built from a list of measured and predicted phases of these elements, in the same method. Most of those were relaxed by a learned potential and then loosely by DFT, which in a few left the potential's cell as it was.", "The formation energy is relative to bcc Na, trigonal Se and orthorhombic S₈.", "Our list of phases has no other structure of this formula, so none was compared.", "The relaxed crystal is itself among the listed phases, one from the Materials Project.", "The gap in r²SCAN is typically 20 to 30% too narrow, by our tests."], "structure": {"cell": {"a": 4.698, "c": 6.656}, "sites": [["Na", "4i", 0, 0.5, 0.257], ["Se", "1a", 0, 0, 0], ["S", "1d", 0.5, 0.5, 0.5]], "relaxed_in": "r²SCAN", "before_relaxation": {"source": "a calculated one from the Materials Project", "space_group": "P4/mmm", "cell": {"a": 4.693, "c": 6.651}, "sites": [["Na", "4i", 0, 0.5, 0.2566], ["Se", "1a", 0, 0, 0], ["S", "1d", 0.5, 0.5, 0.5]]}}, "values": {"formation_energy_eV_per_atom": -1.266, "energy_above_hull_meV_per_atom": 4, "cohesive_energy_eV_per_atom": 2.9, "band_gap_eV": 2.82, "gap_is_direct": true, "least_direct_gap_eV": 2.82, "density_g_per_cm3": 2.29, "volume_Å3_per_atom": 24.48, "magnetic_order": "none", "dimensions_of_bonding": 3, "is_polar": false, "nearest_neighbours_Å": {"Na–S": 2.85, "Na–Se": 2.91}, "neighbours": {"Na": "2 S at 2.85 Å and 2 Se at 2.91 Å [NaS₂Se₂ tetrahedron]", "Se": "8 Na at 2.91 Å [SeNa₈ cube]", "S": "8 Na at 2.85 Å [SNa₈ cube]"}, "shortest_distances_of_other_pairs_Å": {"Na–Na": 3.23}, "lowest_mixture_of_other_formulas": [{"formula": "Na2S", "space_group": "Fm-3m", "share_of_atoms": 0.5, "formation_energy_eV_per_atom": -1.274, "structure_is_from": "the Materials Project"}, {"formula": "Na2Se", "space_group": "Fm-3m", "share_of_atoms": 0.5, "formation_energy_eV_per_atom": -1.266, "structure_is_from": "the Materials Project"}], "energy_above_that_mixture_meV_per_atom": 4}, "notes_on_the_results": {"notes": ["Through its 2 Se and 2 S, Na shares edges with 6 Na, and corners with 16 Na (Na–S/Se–Na 108 to 180°).", "No moments survive from a start with parallel spins.", "The band gap is direct, at Γ."]}, "run_times": {"relaxation_and_ground_state": ["r²SCAN single point, 2 runs (6 atoms): 7 s (64 k-points, spin-polarised) and 7 s (256 k-points) on 4 vCPUs (Intel Xeon).", "r²SCAN relaxation (6 atoms, 64 k-points, 4 steps): 9 s on 4 vCPUs (Intel Xeon).", "r²SCAN single point with band energies, 2 runs (6 atoms, 64 k-points): 5 s (bands at 10 k-points) and 7 s (bands at 66 k-points) on 4 vCPUs (Intel Xeon).", "Together these used 2.3 vCPU-minutes."]}}